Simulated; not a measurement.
{"formula": "LaSc2Ag", "space_group": "P4/mmm", "property": "relaxed structure and formation energy", "method": {"name": "r²SCAN", "program": "dft", "known_error": "On alloys and other crystals with few anions or none in our tests, it missed measured formation enthalpies by 0.05 eV per atom and volumes by 1.5% on average. Its competing phases and elements may have used any of our builds. Put on one zero, their energies agreed within 0.13 meV per atom in nine of ten, but about one magnetic run in fifty ended in another state."}, "notes": ["The hull is built from a list of measured and predicted phases of these elements, in the same method. Most of those were relaxed by a learned potential and then loosely by DFT, which in a few left the potential's cell as it was.", "In our tests the cohesive energies of 22 transition metals missed by 0.4 eV per atom on average, and a compound carries its elements' errors in proportion.", "The states at the Fermi level are averaged over about 0.1 eV.", "The formation energy is relative to double hcp La, hcp Sc (ferromagnetic in r²SCAN, unlike the real metal; the moments lower that metal by about 40 meV per Sc atom) and fcc Ag.", "Our list of phases has no other structure of this formula, so none was compared."], "caution": "Some of these results are doubtful; see the notes after them.", "values": {"formation_energy_eV_per_atom": -0.087, "energy_above_hull_meV_per_atom": 60, "cohesive_energy_eV_per_atom": 3.8, "band_gap_eV": 0.0, "states_at_fermi_level_per_eV_per_atom": 1.01, "unenhanced_sommerfeld_coefficient_mJ_per_K2_per_mol_of_atoms": 2.37, "density_g_per_cm3": 5.53, "volume_Å3_per_atom": 25.28, "magnetic_order": "antiferromagnetic", "kind_of_order_is_decided_in_this_method": true, "net_moment_μB_per_formula_unit": 0.0, "dimensions_of_bonding": 3, "is_polar": false, "nearest_neighbours_Å": {"Sc–Ag": 2.97, "La–La": 3.49}, "neighbours": {"La": "4 La at 3.49 Å and 8 Sc at 3.51 Å [cuboctahedron]", "Sc": "4 Ag at 2.97 Å, 5 Sc (1 at 3.31 and 4 at 3.49 Å) and 4 La at 3.51 Å", "Ag": "8 Sc at 2.97 Å [cube]"}, "shortest_distances_of_other_pairs_Å": {"Ag–Ag": 3.49}, "lowest_mixture_of_other_formulas": [{"formula": "Sc2Ag", "space_group": "Fd-3m", "share_of_atoms": 0.75, "formation_energy_eV_per_atom": -0.195, "structure_is_from": "Alexandria"}, {"formula": "La", "share_of_atoms": 0.25}], "energy_above_that_mixture_meV_per_atom": 60}, "structure": {"cell": {"a": 3.488, "c": 8.312}, "sites": [["La", "1a", 0, 0, 0], ["Sc", "2h", 0.5, 0.5, 0.3008], ["Ag", "1b", 0, 0, 0.5]], "relaxed_in": "r²SCAN", "before_relaxation": {"source": "a calculated one from the Alexandria database", "space_group": "P4/mmm", "cell": {"a": 3.505, "c": 8.181}, "sites": [["La", "1a", 0, 0, 0], ["Sc", "2h", 0.5, 0.5, 0.3002], ["Ag", "1b", 0, 0, 0.5]]}}, "notes_on_the_results": {"notes": ["DFT reaches this structure both by itself and after a learned potential has taken the relaxation's first steps. No distortion of lower symmetry was looked for, except any that an order of spins or orbitals brings, so the crystal may be unstable against one.", "DFT often gives a metal weak moments that the real one lacks, so this one's may not be real."]}, "run_times": {"relaxation_and_ground_state": ["The learned potential PET-MAD, first guess at the structure, which DFT may not use (4 atoms): 13 s on 4 vCPUs (AMD EPYC).", "r²SCAN single point, 22 runs: from 5 s (4 atoms, 294 k-points, light settings) to 41 s (8 atoms, 150 k-points, spin-polarised, light settings) on 4 vCPUs (AMD EPYC), summing to 6.5 min.", "r²SCAN relaxation, 4 runs (4 atoms, spin-polarised): from 19 s (144 k-points, 6 steps) to 43 s (384 k-points, 7 steps) on 4 vCPUs (AMD EPYC), summing to 1.7 min.", "r²SCAN relaxation, 5 runs (spin-polarised): from 19 s (8 atoms, 256 k-points, 4 steps) to 39 s (4 atoms, 2,048 k-points, 5 steps) on 16 vCPUs (AMD EPYC), summing to 2.3 min.", "r²SCAN single point with band energies (8 atoms, 400 k-points, bands at 130 k-points, spin-polarised): 30 s on 16 vCPUs (AMD EPYC).", "Together these used 78 vCPU-minutes."]}}